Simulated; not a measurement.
{"formula": "RbGaHfBr6", "space_group": "P-31c", "property": "relaxed structure and formation energy", "method": {"name": "r²SCAN+rVV10", "program": "dft"}, "notes": ["A learned potential took the relaxation's first steps, and DFT finished it. No distortion of lower symmetry was looked for, except any that an order of spins or orbitals brings, so the crystal may be unstable against one.", "The values with spin–orbit coupling rest on a further run, with no atom moved. All the others leave it out.", "The hull is built from a list of measured and predicted phases of these elements, in the same method. Most of those were relaxed by a learned potential and then loosely by DFT, which in a few left the potential's cell as it was.", "In our tests the cohesive energies of 22 transition metals missed by 0.4 eV per atom on average, and a compound carries its elements' errors in proportion.", "Our list of phases has no other structure of this formula, so none was compared.", "The gap of a halide in r²SCAN+rVV10 is typically 25 to 35% too narrow, by our tests.", "With spin–orbit coupling a gap in r²SCAN+rVV10 is usually too narrow, so it needn't be nearer the real one than the gap without."], "values": {"formation_energy_eV_per_atom": -1.435, "energy_above_hull_meV_per_atom": 72, "cohesive_energy_eV_per_atom": 3.59, "band_gap_eV": 2.93, "gap_is_direct": true, "least_direct_gap_eV": 2.93, "density_g_per_cm3": 4.12, "volume_Å3_per_atom": 36.45, "magnetic_order": "none", "formation_energy_with_spin_orbit_eV_per_atom": -1.431, "band_gap_with_spin_orbit_eV": 2.79, "least_direct_gap_with_spin_orbit_eV": 2.83, "dimensions_of_bonding": 3, "is_polar": false, "nearest_neighbours_Å": {"Hf–Br": 2.61, "Ga–Br": 3.05, "Rb–Br": 3.35}, "neighbours": {"Rb": "6 Br at 3.35 Å [RbBr₆ octahedron, angles 86 to 94°]", "Ga": "6 Br at 3.05 Å [GaBr₆ octahedron, angles 72 to 97°]", "Hf": "6 Br at 2.61 Å [HfBr₆ octahedron, angles 87 to 94°]", "Br": "1 Hf at 2.61 Å, 1 Ga at 3.05 Å and 1 Rb at 3.35 Å"}, "lowest_mixture_of_other_formulas": [{"formula": "HfBr4", "space_group": "P2/c", "share_of_atoms": 0.37, "formation_energy_eV_per_atom": -1.57, "structure_is_by_analogy": true}, {"formula": "Rb2HfBr6", "space_group": "Fm-3m", "share_of_atoms": 0.333, "formation_energy_eV_per_atom": -1.863, "structure_is_by_analogy": true}, {"formula": "RbGaBr4", "space_group": "P2_1/c", "share_of_atoms": 0.222, "formation_energy_eV_per_atom": -1.372, "structure_is_by_analogy": true}, {"formula": "Ga", "share_of_atoms": 0.074}], "energy_above_that_mixture_meV_per_atom": 72}, "structure": {"cell": {"a": 7.555, "c": 13.275}, "sites": [["Rb", "2b", 0, 0, 0], ["Ga", "2c", "1/3", "2/3", 0.25], ["Hf", "2d", "2/3", "1/3", 0.25], ["Br", "12i", 0.0434, 0.3936, 0.6359]], "relaxed_in": "r²SCAN+rVV10", "before_relaxation": {"source": "a calculated one from the Alexandria database", "space_group": "P-31c", "cell": {"a": 7.645, "c": 14.359}, "sites": [["Rb", "2b", 0, 0, 0], ["Ga", "2c", "1/3", "2/3", 0.25], ["Hf", "2d", "2/3", "1/3", 0.25], ["Br", "12i", 0.0468, 0.3923, 0.6442]]}}, "notes_on_the_results": {"notes": ["Through its 6 Br, Ga shares edges with 3 Hf. Through its 6 Br, Hf shares edges with 3 Ga. That count leaves out Rb.", "The formation energy is relative to bcc Rb, α-Ga, hcp Hf and solid Br₂.", "No moments survive from a start with parallel spins.", "The band gap is direct, at a point near k = (0.39, −0.19, 0.11). The valence bands are as high at a point near k = (0.56, −0.28, 0.11), to within 0.01 eV. Here k is in the reciprocal axes of the conventional cell."], "on_the_method": {"known_error": "On compounds with a large volume per atom in our tests, it missed measured formation enthalpies by 0.06 eV per atom and volumes by 1.7% on average. Its competing phases and elements may have used any of our builds. Put on one zero, their energies agreed within 0.13 meV per atom in nine of ten, but about one magnetic run in fifty ended in another state."}}, "run_times": {"relaxation_and_ground_state": ["The learned potential PET-MAD, first guess at the structure, which DFT may not use (18 atoms): 15 s on 4 vCPUs (Intel Xeon).", "r²SCAN+rVV10 single point, 2 runs (18 atoms): 13 s (12 k-points) and 37 s (18 k-points, spin-polarised) on 4 vCPUs (Intel Xeon).", "r²SCAN+rVV10 relaxation, 3 runs (18 atoms): from 5 s (18 k-points, 2 steps) to 25 s (18 k-points, 7 steps) on 16 vCPUs (Intel Xeon), summing to 39 s.", "r²SCAN+rVV10 single point with band energies, 2 runs (18 atoms, 18 k-points): 11 s (bands at 20 k-points) and 11 s (bands at 27 k-points) on 16 vCPUs (Intel Xeon).", "r²SCAN+rVV10+SOC single point with band energies, 2 runs (18 atoms, 12 k-points): 9 s (bands at 11 k-points) and 24 s (with a search for the band edges over many further k-points) on 16 vCPUs.", "Together these used 29 vCPU-minutes."]}}